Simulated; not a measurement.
{"material": "GaN with Cr on 8.33% of the cation sites, stress-free", "wanted": "its permittivity, stiffness and piezoelectric constants", "series": ["GaN with 4 X on cation sites, in a cell of 48 formula units, stress-free: the element X changes", "GaN with n Cr on cation sites, in a cell of 48 formula units, stress-free: the number n changes"], "method": "Plane-wave PAW DFT in our DFT code, at 0 K, in a neutral periodic cell of 48 formula units, Ga44Cr4N48, with a smooth cutoff centred at 570 eV (510 in HSE06). Structures were searched with the learned potential PET-MAD, and relaxed on the forces of r²SCAN+rVV10. The cations are in one fixed quasi-random arrangement. The cell's a and c are relaxed, and it keeps its hexagonal shape. The moments of Cr start high and parallel, and there is no Hubbard U. Values in r²SCAN, PBEsol, LDA and HSE06 are each relaxed again in that functional, on its own lattice. Gaps are between the last filled and the first empty level on four k-points that include Γ, after a search for lower electronic states. Optical permittivities and Born charges are by perturbation theory, on k-points that our DFT code refines. The ions' harmonic response, the stiffness and the Berry phases are by finite differences on a shifted 2×2×2 k-mesh, and in HSE06 on those four points.", "definitions": "Permittivities are relative and at fixed strain, stiffnesses are at fixed field, and piezoelectric constants are the proper ones. All are those of one domain, with no part from moving walls, hopping defects or a change of phase. Axis 3 is c, from a cation to the anion that it bonds along c, and the tensors are averaged about it. d33f = e33/C33 and e31f = e31 − e33·C13/C33 are a clamped film's, kt² = e33²/(e33² + ε₀·ε33·C33), and the sound speed is the longitudinal one at open circuit. The effective polar frequency is that at which one vibration with all the Born charges' strength would give the ions' part of the permittivity. The shifts are means along axis 3, for a field or a strain along it, and linearity is tested only there. Coordinations are Hoppe's effective ones.", "known_errors": ["Mean errors of r²SCAN+rVV10 against measurements at room temperature, with marks that were set beforehand: undoped wurtzites' stiffness, 5% on 15 values (mark 10%); undoped wurtzites' piezoelectric constants, 17% on 6 values (mark 20%); undoped wurtzites' static permittivity, 8% on 5 values (mark 15%); d33 in wurtzite alloys other than AlScN, 57% on 4 values (mark 30%), which misses; their gain in d33, 37% on 6 changes with doping (mark 50%); wurtzites' optical permittivity, 12% on 11 values (mark 10%) and 37% on 5 changes with doping (mark 50%), which misses.", "For GaN alone, the sizes were off by these amounts: static permittivity +0 to +1% (2 values); stiffness −2 to +5% (5 values); optical permittivity +1% (1 value).", "Most alloys' measured values are films' or resonators', and laboratories differ by up to about half, so that error may not all be the method's. Strained films, GaN's piezoelectric constants and hosts other than AlN, GaN and ZnO weren't checked against measurements.", "Against denser k-meshes, in three alloys, the semilocal permittivities, stiffnesses and e33 moved by 0.2% at most, and the shears' e by under 2%.", "In 8 polar cells VASP, along our DFT code's patterns of shifts, differed on average by 12.6% in the ions' part of ε33, 1.2% in e33 and 0.3% in C33.", "In 12 nitride alloys, the standard deviation between two or three quasi-random arrangements was 0 to 8% in e33, 1 to 12% in d33f and 0 to 5% in ε33."], "doubts": ["Some of these results are doubtful; see the notes after them."], "phases": {"wurtzite": {"static_permittivity_33": {"r²SCAN+rVV10": 12.21, "r²SCAN": 12.26, "HSE06": 10.93}, "static_permittivity_11": {"r²SCAN+rVV10": 10.61, "r²SCAN": 10.65, "HSE06": 9.96}, "optical_permittivity_33": {"r²SCAN+rVV10": 6.51, "r²SCAN": 6.49, "HSE06": 5.59}, "optical_permittivity_11": {"r²SCAN+rVV10": 6.14, "r²SCAN": 6.12, "HSE06": 5.39}, "e33_C_per_m2": {"r²SCAN+rVV10": 0.85, "r²SCAN": 0.78, "HSE06": 0.84}, "e31_C_per_m2": {"r²SCAN+rVV10": -0.41, "r²SCAN": -0.37, "HSE06": -0.43}, "e15_C_per_m2": {"r²SCAN+rVV10": -0.24, "r²SCAN": -0.21, "HSE06": -0.21}, "d33_pm_per_V": {"r²SCAN+rVV10": 3.1, "r²SCAN": 2.8, "HSE06": 3.4}, "d31_pm_per_V": {"r²SCAN+rVV10": -1.5, "r²SCAN": -1.4, "HSE06": -1.7}, "d15_pm_per_V": {"r²SCAN+rVV10": -3.0, "r²SCAN": -2.6, "HSE06": -2.6}, "d33f_pm_per_V": {"r²SCAN+rVV10": 2.24, "r²SCAN": 2.08, "HSE06": 2.29}, "e31f_C_per_m2": {"r²SCAN+rVV10": -0.65, "r²SCAN": -0.59, "HSE06": -0.69}, "thickness_coupling_kt2_percent": {"r²SCAN+rVV10": 1.7, "r²SCAN": 1.5, "HSE06": 1.9}, "C33_GPa": {"r²SCAN+rVV10": 378, "r²SCAN": 374, "HSE06": 365}, "C11_GPa": {"r²SCAN+rVV10": 328, "r²SCAN": 325, "HSE06": 322}, "C12_GPa": {"r²SCAN+rVV10": 160, "r²SCAN": 156, "HSE06": 153}, "C13_GPa": {"r²SCAN+rVV10": 106, "r²SCAN": 103, "HSE06": 114}, "C44_GPa": {"r²SCAN+rVV10": 80, "r²SCAN": 81, "HSE06": 81}, "sound_speed_along_c_km_per_s": {"r²SCAN+rVV10": 7.99, "r²SCAN": 7.97, "HSE06": 7.89}, "gap_eV": {"r²SCAN+rVV10": 0.58, "r²SCAN": 0.59, "PBEsol": 0.0, "LDA": 0.0, "HSE06": 1.87}, "lattice_constants_A": {"r²SCAN+rVV10": [3.184, 5.173], "r²SCAN": [3.191, 5.183], "PBEsol": [3.185, 5.187], "LDA": [3.154, 5.142], "HSE06": [3.193, 5.175]}, "no_value": {"PBEsol": "Its gap is under 0.3 eV, so no response was calculated.", "LDA": "Its gap is under 0.3 eV, so no response was calculated."}, "what_explains_them_in_r²SCAN+rVV10": {"c_over_a": 1.625, "mean_u": 0.3771, "least_and_most_buckling_of_a_column_A": [0.62, 0.66], "volume_per_cation_site_A3": 22.7, "density_g_per_cm3": 6.016, "by_element": {"Ga": {"coordination": 4.0, "bond_A": 1.945, "bader_charge_e": 1.66, "born_charge_11_33_e": [2.67, 2.81], "shift_against_N_pm_per_MV_per_cm": 0.23, "shift_against_N_pm_per_percent_of_strain": 0.85}, "Cr": {"coordination": 4.0, "bond_A": 1.961, "bader_charge_e": 1.59, "born_charge_11_33_e": [2.38, 2.24], "shift_against_N_pm_per_MV_per_cm": 0.22, "shift_against_N_pm_per_percent_of_strain": 1.38}, "N": {"coordination": 4.0, "bond_A": 1.946, "bader_charge_e": -1.66, "born_charge_11_33_e": [-2.64, -2.76]}}, "largest_shear_stress_that_the_held_shape_leaves_GPa": 0.3, "moment_muB": 12.0, "effective_polar_frequency_11_33_per_cm": [546, 517], "ions'_part_of_the_permittivity_33": {"linear": 5.7, "between fields of ±1 MV/cm": 5.7}, "with_the_ions_clamped": {"e33_C_per_m2": -0.88, "C33_GPa": 450}, "ions'_part_of_e33_C_per_m2": {"linear": 1.72, "between strains of ±0.5%": 1.72}}}}, "changes": {"from": "GaN, stress-free", "the wurtzite phase's static permittivity along c": {"r²SCAN+rVV10": 1.67, "r²SCAN": 1.63, "HSE06": 0.65, "methods_agree_on_the_sign": "yes"}, "the wurtzite phase's e33, in C/m²": {"r²SCAN+rVV10": 0.06, "r²SCAN": 0.05, "HSE06": 0.07, "methods_agree_on_the_sign": "yes"}, "the wurtzite phase's d33 with its plane clamped, in pm/V": {"r²SCAN+rVV10": 0.28, "r²SCAN": 0.26, "HSE06": 0.37, "methods_agree_on_the_sign": "yes"}, "the wurtzite phase's thickness coupling kt², in %": {"r²SCAN+rVV10": 0.1, "r²SCAN": 0.1, "HSE06": 0.3, "methods_agree_on_the_sign": "too close to tell"}, "the wurtzite phase's C33, in GPa": {"r²SCAN+rVV10": -26, "r²SCAN": -25, "HSE06": -36, "methods_agree_on_the_sign": "yes"}}, "r²SCAN+rVV10_structure_of_the_wurtzite_phase": {"cell_A": [[9.551, 0.0, 0.0], [0.0, 11.028, 0.0], [0.0, 0.0, 10.345]], "fractional_positions": {"Ga": "0.0000 0.9996 0.0002; 0.1677 0.2497 0.0006; 0.0023 0.1653 0.2504; 0.1695 0.4174 0.2505; 0.9991 0.9984 0.5004; 0.1688 0.2517 0.5004; 0.0004 0.1661 0.7503; 0.1624 0.4154 0.7522; 0.0005 0.4998 0.0008; 0.1656 0.7500 0.0003; 0.9987 0.6651 0.2508; 0.1651 0.9145 0.2504; 0.0013 0.4991 0.5007; 0.1646 0.7460 0.5007; 0.9984 0.6663 0.7503; 0.1662 0.9172 0.7492; 0.3327 0.0006 0.0009; 0.5016 0.2493 0.9996; 0.3349 0.1693 0.2508; 0.5038 0.4160 0.2480; 0.5053 0.2528 0.4999; 0.3348 0.1677 0.7490; 0.3345 0.5000 0.9999; 0.4982 0.7519 0.0002; 0.3316 0.6666 0.2503; 0.4981 0.9194 0.2505; 0.4981 0.7497 0.4984; 0.3319 0.6705 0.7514; 0.4989 0.9180 0.7480; 0.6664 0.9999 0.9998; 0.8347 0.2494 0.0004; 0.6686 0.1665 0.2500; 0.8378 0.4140 0.2509; 0.6656 0.0003 0.5004; 0.8358 0.2488 0.5002; 0.6674 0.1675 0.7504; 0.8318 0.4160 0.7499; 0.6693 0.4988 0.0003; 0.8332 0.7498 0.0002; 0.8320 0.9160 0.2503; 0.6701 0.5002 0.4977; 0.8320 0.7494 0.4987; 0.6654 0.6664 0.7504; 0.8323 0.9163 0.7500", "Cr": "0.3290 0.0022 0.4947; 0.4926 0.4214 0.7498; 0.3382 0.4981 0.5057; 0.6627 0.6659 0.2449", "N": "0.9995 0.9987 0.1888; 0.1679 0.2505 0.1891; 0.0033 0.1656 0.4391; 0.1684 0.4184 0.4385; 0.9989 0.9996 0.6888; 0.1669 0.2503 0.6889; 0.0013 0.1662 0.9388; 0.1671 0.4165 0.9397; 0.0023 0.4992 0.1886; 0.1648 0.7488 0.1881; 0.9976 0.6645 0.4390; 0.1623 0.9101 0.4391; 0.9986 0.4998 0.6893; 0.1648 0.7502 0.6893; 0.9993 0.6663 0.9386; 0.1668 0.9167 0.9383; 0.3306 0.0023 0.1906; 0.5021 0.2491 0.1876; 0.3389 0.1730 0.4397; 0.5068 0.4169 0.4338; 0.3321 0.0014 0.6849; 0.5022 0.2528 0.6888; 0.3342 0.1667 0.9379; 0.5026 0.4161 0.9409; 0.3362 0.5002 0.1879; 0.4938 0.7559 0.1884; 0.3313 0.6649 0.4379; 0.4983 0.9174 0.4396; 0.3279 0.5025 0.6906; 0.4992 0.7503 0.6879; 0.3327 0.6672 0.9391; 0.4991 0.9178 0.9372; 0.6660 0.9999 0.1884; 0.8363 0.2476 0.1887; 0.6694 0.1661 0.4384; 0.8363 0.4148 0.4390; 0.6663 0.0005 0.6887; 0.8344 0.2495 0.6887; 0.6682 0.1663 0.9385; 0.8349 0.4159 0.9381; 0.6742 0.4964 0.1887; 0.8332 0.7489 0.1891; 0.6655 0.6670 0.4351; 0.8320 0.9165 0.4387; 0.6656 0.4994 0.6874; 0.8317 0.7495 0.6881; 0.6655 0.6667 0.9400; 0.8331 0.9163 0.9387"}}, "notes_on_the_results": {"doubts": ["In r²SCAN+rVV10 and r²SCAN the wurtzite phase's gap is under 0.6 eV, where a functional's error in the gap can weigh heavily on the responses."]}, "run_times": ["one phase's search with PET-MAD, and its r²SCAN+rVV10 relaxations in our DFT code, 2 runs (96 atoms): 1,926 to 2,239 s each on 8 vCPUs (Intel Xeon).", "r²SCAN+rVV10 relaxations and responses to fields and strains, for 1 phase, in our DFT code (96 atoms): 460 s on one H100.", "the phases relaxed again in r²SCAN, in our DFT code, with steps from PET-MAD (96 atoms): 141 s on 8 vCPUs (AMD EPYC).", "r²SCAN relaxations and responses to fields and strains, for 1 phase, in our DFT code (96 atoms): 10,484 s on 16 vCPUs (AMD EPYC).", "the phases relaxed again in PBEsol, in our DFT code, with steps from PET-MAD (96 atoms): 374 s on 8 vCPUs (AMD EPYC).", "PBEsol relaxations and responses to fields and strains, for 1 phase, in our DFT code (96 atoms): 182 s on 16 vCPUs (AMD EPYC).", "the phases relaxed again in LDA, in our DFT code, with steps from PET-MAD (96 atoms): 187 s on 8 vCPUs (AMD EPYC).", "LDA relaxations and responses to fields and strains, for 1 phase, in our DFT code (96 atoms): 125 s on 16 vCPUs (AMD EPYC).", "HSE06 relaxations and responses to fields and strains, for 1 phase, in our DFT code (96 atoms): 1,286 s on one H100."]}